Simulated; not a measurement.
{"series": "On bare NiO(100), one Ni atom takes one OCH₃ after another", "what_changes": "their number", "about": "These values are gathered from the members' own records, and the series may have further members that aren't given here. A pair of members is compared in the methods that have both. The methods disagree on it if two put it in opposite orders, each by more than any stated margin, and it's otherwise too close to tell if one is within that margin. Signs are counted likewise. A percentage is null where the mean size is within the margin. Agreement between methods doesn't show that they're right.", "quantities": [{"quantity": "the energy to take up the last ligand from its acid, in eV", "methods_and_checks": ["A model of a step in thermal atomic layer etching. Materials and reagents are varied systematically, so this pair needn't be a known or workable etch. Each value is the energy of its equation's right side less the left, so a large positive one is a very unfavourable step. What isn't in square brackets is a gas. Each gas is the one written molecule, though some would condense or form dimers, as those of Al and Ga do strongly. Plane-wave PAW DFT, with no zero-point terms. Learned potentials proposed the structures, r²SCAN+rVV10 converged them, and any other method is a single point on those. RPBE has no dispersion term, so can put a state that dispersion binds, as it does a large adsorbed molecule, far too high. This sort missed our check against whether acetylacetone etches oxide powders continuously, a little or not at all, which tests only an order. Over 9 cases, the energy of an atom's whole removal from one flat face in r²SCAN+rVV10 put 7 of 20 like pairs (35%) in the measured order, where the mark was 75% and chance gives 50%. So these energies alone don't tell which oxides an acid etches. No other acid was tested. Split afterwards, 4 of 6 pairs of one valence were right, but only 3 of the other 14. The likely reason is that these energies lack the entropy of the gas that is used up, and so favour a metal that takes more ligands. With two or more ligands on the atom, one search alone can miss a far lower form. "], "members": [{"member": "1", "note": "[surface] + CH₃OH → [Ni with 1 OCH₃, 1 H]. By DFT, the surface with 1 OCH₃ on its Ni atom and 1 H on its O atoms is metastable by about 1.2 eV. HSE06-D3(BJ) is less sure here.", "r²SCAN+rVV10": 0.29, "HSE06-D3(BJ)": 0.48, "rev-vdW-DF2": 0.14, "RPBE": 0.73, "ωB97M-V": 0.45}, {"member": "2", "note": "[Ni with 1 OCH₃, 1 H] + CH₃OH → [Ni with 2 OCH₃, 2 H]. With 2 OCH₃, a form with a ligand on a neighbouring atom may lie lower. In r²SCAN+rVV10 another spin of the surface lies within 0.3 eV, which the other methods didn't calculate and may prefer. By DFT, the surface with 1 OCH₃ on its Ni atom and 1 H on its O atoms is metastable by about 1.2 eV. HSE06-D3(BJ) is less sure here.", "r²SCAN+rVV10": -1.3, "HSE06-D3(BJ)": -1.27, "rev-vdW-DF2": -1.09, "RPBE": -0.37, "ωB97M-V": -1.11}], "agreement": {"margin": 0.03, "all methods but RPBE": {"on_each_member's_sign": {"agree": 2, "disagree": 0}, "on_each_pair's_order": {"agree": 1, "disagree": 0}}, "all methods": {"on_each_member's_sign": {"agree": 2, "disagree": 0}, "on_each_pair's_order": {"agree": 1, "disagree": 0}}, "HSE06-D3(BJ) against r²SCAN+rVV10": {"on_each_member's_sign": {"agree": 2, "disagree": 0}, "on_each_pair's_order": {"agree": 1, "disagree": 0}, "mean_difference": 0.11, "mean_absolute_difference_as_percent_of_the_mean_size": 13.8, "mean_absolute_difference_in_changes_between_members_as_percent_of_their_mean_size": 10.1}, "rev-vdW-DF2 against r²SCAN+rVV10": {"on_each_member's_sign": {"agree": 2, "disagree": 0}, "on_each_pair's_order": {"agree": 1, "disagree": 0}, "mean_difference": 0.03, "mean_absolute_difference_as_percent_of_the_mean_size": 22.6, "mean_absolute_difference_in_changes_between_members_as_percent_of_their_mean_size": 22.6}, "ωB97M-V against r²SCAN+rVV10": {"on_each_member's_sign": {"agree": 2, "disagree": 0}, "on_each_pair's_order": {"agree": 1, "disagree": 0}, "mean_difference": 0.175, "mean_absolute_difference_as_percent_of_the_mean_size": 22.0, "mean_absolute_difference_in_changes_between_members_as_percent_of_their_mean_size": 1.9}, "RPBE against r²SCAN+rVV10": {"on_each_member's_sign": {"agree": 2, "disagree": 0}, "on_each_pair's_order": {"agree": 1, "disagree": 0}, "mean_difference": 0.685, "mean_absolute_difference_as_percent_of_the_mean_size": 86.2, "mean_absolute_difference_in_changes_between_members_as_percent_of_their_mean_size": 30.8}}}]}